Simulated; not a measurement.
{"title": "HF breaking the Si–Si dimer bond of (*Ge)(*Si)(*SiH)SiF, on Si(100)-(2×1), with one H on each dimer atom", "sort": "cleavage of a dimer bond", "process": "chemical etching, by neutral molecules or atoms in a vacuum, with no ions, light or solvent", "equation": "(*Ge)(*Si)(*SiH)SiF + HF(g) → (*Ge)(*Si)SiF₂ + *SiH₂", "notation": "A star marks an atom that is bound to the rest of the solid, a dot a dangling bond, and (g) one molecule or atom in the gas.", "surface": "Si(100)-(2×1), with one H on each dimer atom. Ge took the place of one of the Si atoms that bind the reacting atom to the solid. On the reacting Si atom, F took the place of H.", "molecules": ["HF, hydrogen fluoride"], "series": [{"series": "A molecule breaks one of a surface atom's bonds (the etchant: HF; the surface: Si(100)-(2×1), with one H on each dimer atom; the site: 1; the bond: to *SiH (a dimer bond); the atom's end groups: F; the atom's bonds to the solid: 3; the atom's replaced neighbours: 1 Ge)", "what_changes": "the proton's relay", "here": "none"}, {"series": "A molecule breaks one of a surface atom's bonds (the etchant: HF; the proton's relay: none; the surface: Si(100)-(2×1), with one H on each dimer atom; the site: 1; the atom's end groups: F; the atom's bonds to the solid: 3; the atom's replaced neighbours: 1 Ge; the kind of bond: one to the solid)", "what_changes": "the bond", "here": "to *SiH (a dimer bond)"}, {"series": "A molecule breaks one of a surface atom's bonds (the etchant: HF; the proton's relay: none; the surface: Si(100)-(2×1), with one H on each dimer atom; the site: 1; the atom's end groups: F; the atom's bonds to the solid: 3; the kind of bond: one to the solid)", "what_changes": "the atom's replaced neighbours, and where an atom has unlike bonds the one that breaks", "here": "1 Ge, bond to *SiH (a dimer bond)"}], "method": {"slab": "The slab was cut from the bulk crystal, with 7 atomic layers and an H-capped back. The lowest 2 layers and their H are held. For this record DFT relaxed all but the 32 held atoms of the slab's 80 (GeSi₅₅H₂₃F), in a periodic cell of 10.87 by 10.87 Å at 90° (1.18 nm²) that is 25 Å high.", "dft": "Plane-wave PAW DFT, with a cutoff of 570 eV (around which the plane waves fade out), a 2×2 mesh of k-points shifted from Γ by 0.5 and 0.5 of a step, Gaussian smearing of 0.01 eV and a dipole correction. Each gas is one molecule in a box, at the same cutoff. Structures were converged on r²SCAN+rVV10's own forces, to 0.03 eV/Å unless a doubt says otherwise, by our optimiser, in which a learned potential only chooses the next point. Each energy is then a single point with a search for lower electronic states, magnetic ones included. The values in HSE06-D3(BJ), rev-vdW-DF2, RPBE and ωB97M-V are such single points on r²SCAN+rVV10's structures, and not those methods' own minima or saddles. RPBE has no dispersion term, so can put a state that dispersion binds, as it does a large adsorbed molecule, far too high.", "search": "Paths were searched with the potential PET-MAD (PET-MAD-S 1.6, learned from r²SCAN without spin), with D3(BJ) added. From 1 choice of reacting atoms it relaxed 97 poses with the bonds half made, tried to climb from 3 of them to saddles, and drove the bonds from 10 other starts, and found 11 paths, repeats included. 3 of the lowest paths were then tried in DFT. The record gives one that runs downhill from the gas if there is one, and otherwise the lowest, preferring those without side reactions. Each saddle has a negative curvature in DFT, and was followed down on both sides. A lower path, or another reaction altogether, may exist. Any barrier between the gas and the path's start wasn't searched for in DFT. Beside those counts, a second search from 22 new starts, with another learned potential, offered DFT one further path. The lowest product was also sought by a second search, from new starts.", "clusters": "A value “on a cluster” is the slab's in ωB97M-V, plus the named method's less ωB97M-V's on H14F2GeSi8, which is cut from each structure around the reacting atoms, with H on its 12 cut bonds. A gas is its own cluster. Those runs are the DFT code's, all-electron and scalar-relativistic, with the functionals in x2c-TZVPPall with added diffuse functions, and with no counterpoise correction. CCSD(T) is on restricted Hartree–Fock orbitals, with a frozen core and frozen natural orbitals, in x2c-TZVPPall, and MP2 adds the step to x2c-QZVPPall with diffuse functions, without extrapolating. Whatever the cluster leaves out, such as most of a molecule's binding by dispersion, stays the hybrid's. As a test of the cut, the change from r²SCAN+rVV10 to ωB97M-V in the barrier differs by 0.02 eV between cluster and slab, or 2% of that value.", "zero_point_terms": "They are harmonic, from the vibrations of 10 atoms at and around the reacting bonds, with all the others held.", "warnings": "The optimiser's points go through the program's interface for dynamics, which can warn of a trajectory's energy whenever the search jumps to an unrelated structure. A real change of electronic state at a given structure shows against its single point, and is then listed as a doubt."}, "known_errors": ["Where 17 saddles from the same search were set against experiments, mostly for small molecules on silicon and metals, r²SCAN+rVV10's energy from the gas was off by 0.38 eV on average (70% of their mean size), and too low in 16. Against seven measured activation energies of eliminations from silanes, halodisilanes and germanes in the gas, r²SCAN+rVV10 with zero-point terms was off by 0.18 eV on average (8%), and missed our mark on the changes between like reactions (0.28 eV off, or about 100% of their mean size). On those molecules ωB97M-V (7%) and CCSD(T) (5%) met our marks. The highest step of one atom's removal didn't predict the measured activation energies of eight whole etches of Si and SiO₂, and missed our mark. Three of those, all by halogens or their atoms, had a stage for which no path to a stable product was found, and the other five were off by 0.8 eV on average (about 80%).", "In a random 44 steps with a whole barrier, a harder search from another seed moved that by a mean 0.04 eV (3%), and lowered no highest saddle by over 0.05 eV, but in two it found only a barrier 0.3 or 0.5 eV (5 or 48%) higher. Of eight with a partial or stray path, it lowered one by 1.05 eV (75% of those barriers' mean). Of 11 with no barrier, it gave a saddle in one. ", "Energies are electronic ones, extrapolated to no smearing, with no zero-point, thermal or entropy terms and no spin–orbit coupling. They hold for this slab and coverage, and the slab's size wasn't varied for this case."], "doubts": ["This is the flat monohydride, whereas a wafer that was last cleaned in HF is rougher and richer in H."], "reacting_bonds": {"mechanism_searched": "The reacting Si atom gains F, and the Si atom from which it parts gains H.", "site_and_mechanism": "directly", "bonds_to_form": ["Si49–F81", "Si52–H82"], "bonds_to_break": ["F81–H82", "Si49–Si52"]}, "outcome": "One saddle was found on the path.", "values": [{"quantity": "barrier", "definition": "The energy of the saddle less that of the adsorbed complex. The path itself starts 0.06 eV above the latter, and no barrier between those two was calculated.", "eV": {"r²SCAN+rVV10": 1.47, "CCSD(T) on a cluster": 1.76, "HSE06-D3(BJ)": 1.56, "rev-vdW-DF2": 1.41, "RPBE": 1.48, "ωB97M-V": 1.62}, "agreement": "The slab's 4 methods with dispersion span 0.21 eV, or 14% of r²SCAN+rVV10's value.", "zero_point_term_to_add_eV": {"r²SCAN+rVV10": -0.1}}, {"quantity": "saddle's energy from the gas", "definition": "The energy of the saddle less that of the reactants apart. It's negative where the saddle lies below the gas's level.", "eV": {"r²SCAN+rVV10": 1.09, "CCSD(T) on a cluster": 1.41, "HSE06-D3(BJ)": 1.23, "rev-vdW-DF2": 1.07, "RPBE": 1.42, "ωB97M-V": 1.25}, "agreement": "The slab's 4 methods with dispersion agree on the sign, and span 0.18 eV, or 17% of r²SCAN+rVV10's value. RPBE, without dispersion, has the same sign as r²SCAN+rVV10.", "zero_point_term_to_add_eV": {"r²SCAN+rVV10": -0.03}}, {"quantity": "reverse barrier", "definition": "The energy of the saddle less that of the path's end.", "eV": {"r²SCAN+rVV10": 2.68, "CCSD(T) on a cluster": 2.98, "HSE06-D3(BJ)": 2.62, "rev-vdW-DF2": 2.5, "RPBE": 2.39, "ωB97M-V": 2.89}, "agreement": "The slab's 4 methods with dispersion span 0.39 eV, or 15% of r²SCAN+rVV10's value.", "zero_point_term_to_add_eV": {"r²SCAN+rVV10": -0.07}}, {"quantity": "adsorption energy", "definition": "The energy of the adsorbed complex less that of the reactants apart. It's negative where the gas binds, before it reacts. Only places near the reacting sites were searched.", "eV": {"r²SCAN+rVV10": -0.38, "CCSD(T) on a cluster": -0.35, "HSE06-D3(BJ)": -0.32, "rev-vdW-DF2": -0.34, "RPBE": -0.06, "ωB97M-V": -0.37}, "agreement": "The slab's 4 methods with dispersion agree on the sign, and span 0.06 eV, or 16% of r²SCAN+rVV10's value. RPBE, without dispersion, has the same sign as r²SCAN+rVV10.", "zero_point_term_to_add_eV": {"r²SCAN+rVV10": 0.07}}, {"quantity": "reaction energy", "definition": "The energy of the path's end less that of the reactants apart. It's negative where the step releases energy. The product is the minimum in which this path ends, and may not be the lowest.", "eV": {"r²SCAN+rVV10": -1.59, "CCSD(T) on a cluster": -1.57, "HSE06-D3(BJ)": -1.38, "rev-vdW-DF2": -1.43, "RPBE": -0.97, "ωB97M-V": -1.64}, "agreement": "The slab's 4 methods with dispersion agree on the sign, and span 0.26 eV, or 16% of r²SCAN+rVV10's value. RPBE, without dispersion, has the same sign as r²SCAN+rVV10.", "zero_point_term_to_add_eV": {"r²SCAN+rVV10": 0.03}}], "rate_constants": {"about": "log₁₀ of rates in s⁻¹ over one saddle at one site, by harmonic transition-state theory. Each takes its method's energies, and r²SCAN+rVV10's quantum vibrations of the atoms that the zero-point terms cover, with those under 50 cm⁻¹ raised to that. The spread is that of the methods with dispersion. It isn't the whole error, since tunnelling, other paths, anharmonic motion and the other atoms' entropy are left out. None is given where a barrier is too low for the theory, or from a molecule that the method binds by under 3kT. They haven't been checked against measurements, and aren't rates of growth or etching.", "tables": [{"of": "From the gas over the saddle. It's for a free site and an ideal gas at 1 Torr, and holds while adsorbed molecules mostly desorb again. None is given where they would mostly fill the site.", "rates": [{"celsius": 25, "log10_per_second": {"r²SCAN+rVV10": -14.5, "CCSD(T) on a cluster": -19.9, "HSE06-D3(BJ)": -17.0, "rev-vdW-DF2": -14.3, "RPBE": -20.1, "ωB97M-V": -17.3}, "spread_in_decades": 5.6}, {"celsius": 250, "log10_per_second": {"r²SCAN+rVV10": -6.9, "CCSD(T) on a cluster": -10.0, "HSE06-D3(BJ)": -8.3, "rev-vdW-DF2": -6.8, "RPBE": -10.1, "ωB97M-V": -8.5}, "spread_in_decades": 3.2}, {"celsius": 600, "log10_per_second": {"r²SCAN+rVV10": -2.8, "CCSD(T) on a cluster": -4.6, "HSE06-D3(BJ)": -3.6, "rev-vdW-DF2": -2.7, "RPBE": -4.7, "ωB97M-V": -3.7}, "spread_in_decades": 1.9}]}, {"of": "From the adsorbed complex over the saddle. The molecule can desorb instead, so this doesn't rank gases by how readily they react.", "rates": [{"celsius": 25, "log10_per_second": {"r²SCAN+rVV10": -10.9, "CCSD(T) on a cluster": -15.7, "HSE06-D3(BJ)": -12.3, "rev-vdW-DF2": -9.8, "RPBE": null, "ωB97M-V": -13.4}, "spread_in_decades": 5.9}, {"celsius": 250, "log10_per_second": {"r²SCAN+rVV10": -0.8, "CCSD(T) on a cluster": -3.6, "HSE06-D3(BJ)": -1.7, "rev-vdW-DF2": -0.3, "RPBE": null, "ωB97M-V": -2.3}, "spread_in_decades": 3.3}, {"celsius": 600, "log10_per_second": {"r²SCAN+rVV10": 4.5, "CCSD(T) on a cluster": 2.8, "HSE06-D3(BJ)": 4.0, "rev-vdW-DF2": 4.8, "RPBE": null, "ωB97M-V": 3.6}, "spread_in_decades": 2.0}]}, {"of": "Backwards from the path's end over the saddle.", "rates": [{"celsius": 25, "log10_per_second": {"r²SCAN+rVV10": -31.5, "CCSD(T) on a cluster": -36.6, "HSE06-D3(BJ)": -30.5, "rev-vdW-DF2": -28.5, "RPBE": -26.7, "ωB97M-V": -35.1}, "spread_in_decades": 8.1}, {"celsius": 250, "log10_per_second": {"r²SCAN+rVV10": -12.3, "CCSD(T) on a cluster": -15.2, "HSE06-D3(BJ)": -11.7, "rev-vdW-DF2": -10.6, "RPBE": -9.6, "ωB97M-V": -14.4}, "spread_in_decades": 4.6}, {"celsius": 600, "log10_per_second": {"r²SCAN+rVV10": -2.1, "CCSD(T) on a cluster": -3.8, "HSE06-D3(BJ)": -1.7, "rev-vdW-DF2": -1.1, "RPBE": -0.4, "ωB97M-V": -3.3}, "spread_in_decades": 2.7}]}]}, "notes": ["A separate search over sites and conformers found no product of this equation alone that lies more than 0.05 eV below this path's.", "HSE06-D3(BJ)'s values are less sure, since the program warned of the saddle (dispersion reference change)."], "states": {"about": "All of these are r²SCAN+rVV10's, unless a key names another method. An atom's number is its place in the cell, and a bonded neighbour is any atom within about 1.3 times the sum of the covalent radii, which at a saddle can be a mere contact. Energies count from the surface before the step, with any arriving gas far away. An imaginary wavenumber is from DFT's curvature along a direction that the optimiser's model gave, so its size is a lower limit. Stiff vibrations are the harmonic ones above 1300 cm⁻¹, of the atoms around the reacting bonds alone. Bader's charges are left out where their basins were doubtful, and on a slab with covalent bonds between like atoms, where their signs can mislead. Löwdin's are on another scale, and are too positive by the electrons that their orbitals miss, as their mean shows. A slab's gap and edges are those of the whole thin slab at its k-points, surface states and underside included, so they aren't the material's own. Those points omit Γ, so they can overstate even the slab's gap, and serve only to compare states. Where a molecule has no bound empty level, its LUMO is a state of its box. The dipole is the whole cell's, and is positive where its positive end is on top.", "in_order": [{"state": "the surface before the step", "is": "a minimum", "lengths_Å": {"Si49–Si52": 2.41}, "stiff_vibrations_per_cm": [2160], "bonded_neighbours_Å": {"Si49": "F80 1.61, Si41 2.35, Si52 2.41, Ge48 2.39", "Si52": "H75 1.49, Si44 2.35, Si43 2.36, Si49 2.41"}, "loewdin_charges_e": {"Si49": 0.72, "Si52": 0.12, "mean of all atoms": 0.04}, "gap_eV": {"r²SCAN+rVV10": 1.65, "HSE06-D3(BJ)": 2.08}, "band_edges_from_the_vacuum_eV": {"r²SCAN+rVV10": {"highest_filled": -5.41, "lowest_empty": -3.76}, "HSE06-D3(BJ)": {"highest_filled": -5.66, "lowest_empty": -3.58}}, "dipole_e_Å": -0.09}, {"state": "the arriving gas", "is": "a molecule of HF", "lengths_Å": {"F81–H82": 0.92}, "stiff_vibrations_per_cm": [4095], "bonded_neighbours_Å": {"F81": "H82 0.92", "H82": "F81 0.92"}, "loewdin_charges_e": {"F81": -0.46, "H82": 0.53, "mean of all atoms": 0.04}, "homo_lumo_gap_eV": {"r²SCAN+rVV10": 9.73, "HSE06-D3(BJ)": 10.74}}, {"state": "the adsorbed complex", "is": "a minimum off the path, the lowest that was found with the gas whole, which may lie at another site", "energy_eV": -0.38, "lengths_Å": {"F81–H82": 0.94, "H82–F80": 1.72, "H82–Si49": 2.81}, "stiff_vibrations_per_cm": [2160, 3777], "bonded_neighbours_Å": {"Si49": "F80 1.65, Si41 2.34, Si52 2.41, Ge48 2.38", "F80": "Si49 1.65", "F81": "H82 0.94", "H82": "F81 0.94"}, "loewdin_charges_e": {"Si49": 0.67, "F80": -0.47, "F81": -0.47, "H82": 0.49, "mean of all atoms": 0.04}, "gap_eV": {"r²SCAN+rVV10": 1.64, "HSE06-D3(BJ)": 2.07}, "dipole_e_Å": -0.06}, {"state": "the path's start", "is": "a minimum", "energy_eV": -0.32, "lengths_Å": {"Si49–F81": 3.35, "Si52–H82": 3.42, "F81–H82": 0.93, "Si49–Si52": 2.41}}, {"state": "the saddle", "is": "a saddle", "energy_eV": 1.09, "lengths_Å": {"Si49–F81": 2.02, "Si52–H82": 2.02, "F81–H82": 1.02, "Si49–Si52": 2.92}, "angles_deg": {"H82–F81–Si49": 82, "Si52–Si49–F81": 72, "F81–H82–Si52": 159, "Si49–Si52–H82": 47}, "imaginary_wavenumber_per_cm": 354, "stiff_vibrations_per_cm": [2069, 2270], "bonded_neighbours_Å": {"Si49": "F80 1.63, F81 2.02, Si41 2.34, Si52 2.92, Ge48 2.38", "Si52": "H75 1.51, Si44 2.34, Si43 2.34, Si49 2.92", "F81": "H82 1.02, Si49 2.02", "H82": "F81 1.02"}, "loewdin_charges_e": {"Si49": 0.91, "Si52": -0.06, "F81": -0.37, "H82": 0.39, "mean of all atoms": 0.04}, "gap_eV": {"r²SCAN+rVV10": 1.68, "HSE06-D3(BJ)": 2.12}, "dipole_e_Å": -0.02}, {"state": "the path's end", "is": "a minimum", "energy_eV": -1.59, "lengths_Å": {"Si49–F81": 1.6, "Si52–H82": 1.48, "F81–H82": 2.38, "Si49–Si52": 4.17}, "stiff_vibrations_per_cm": [2164, 2241], "bonded_neighbours_Å": {"Si49": "F81 1.60, F80 1.60, Si41 2.34, Ge48 2.37", "Si52": "H82 1.48, H75 1.49, Si43 2.35, Si44 2.35", "F81": "Si49 1.60", "H82": "Si52 1.48"}, "loewdin_charges_e": {"Si49": 1.25, "Si52": 0.27, "F81": -0.47, "H82": -0.03, "mean of all atoms": 0.04}, "gap_eV": {"r²SCAN+rVV10": 1.71, "HSE06-D3(BJ)": 2.14}, "dipole_e_Å": -0.09}]}, "structures": {"about": "Positions in Å of the reacting groups and the atoms that hold them, with the vacuum along +z. The minima and saddles are r²SCAN+rVV10's. The slab is periodic in its plane, so two bonded atoms may be printed a cell apart.", "the path's start": "Si41 4.17 6.74 13.73; Si43 4.01 1.42 13.72; Si44 6.74 4.15 13.74; Ge48 1.40 4.01 13.75; Si49 3.28 4.91 14.91; Si52 4.96 3.19 14.95; H75 5.30 2.82 16.35; F80 2.90 5.32 16.46; F81 5.30 5.53 17.51; H82 4.38 5.51 17.39", "the saddle": "Si41 4.20 6.76 13.70; Si43 4.01 1.43 13.74; Si44 6.72 4.14 13.74; Ge48 1.40 3.97 13.73; Si49 2.93 5.28 14.99; Si52 4.97 3.18 14.96; H75 5.53 2.63 16.24; F80 1.89 6.28 15.74; F81 3.52 4.95 16.89; H82 4.12 4.25 16.44", "the path's end": "Si41 4.16 6.79 13.71; Si43 4.03 1.39 13.74; Si44 6.76 4.12 13.74; Ge48 1.38 4.02 13.76; Si49 2.67 5.55 15.02; Si52 5.58 2.56 15.06; H75 6.60 1.55 15.47; F80 1.64 6.59 15.69; F81 3.37 4.87 16.28; H82 5.01 3.13 16.30"}, "run_times": ["r²SCAN+rVV10 relaxation, with the learned potential PET-MAD choosing the steps, 8 runs (80 to 82 atoms): 33 to 104 s each on 16 vCPUs (AMD EPYC, Intel Xeon).", "r²SCAN+rVV10 single point, with a search for lower electronic states, 11 runs (80 to 82 atoms): 57 to 182 s each on 16 vCPUs (AMD EPYC, Intel Xeon).", "search for the step's paths with the learned potential PET-MAD and D3(BJ) (82 atoms): 1,264 s on 16 vCPUs (AMD EPYC).", "starts for a second search with the learned potential PET-MAD and D3(BJ) (82 atoms): 183 s on 8 vCPUs (AMD EPYC).", "searches for saddles and their ends with a learned potential, and not DFT (82 atoms): 26 s on one shared H100.", "single points on a second search's paths with the learned potential PET-MAD and D3(BJ) (82 atoms): 27 s on 4 vCPUs (AMD EPYC).", "r²SCAN+rVV10 relaxation of a molecule in the DFT code, with the learned potential PET-MAD choosing the steps (2 atoms): 11 s on 8 vCPUs (AMD EPYC).", "r²SCAN+rVV10 single point of a molecule in the DFT code, with a search for lower electronic states (2 atoms): 17 s on 8 vCPUs (AMD EPYC).", "r²SCAN+rVV10 search for saddles and their ends in the DFT code, with the learned potential PET-MAD choosing the steps (82 atoms): 515 s on 16 vCPUs (AMD EPYC).", "search for the lowest product with the learned potential PET-MAD and D3(BJ) (82 atoms): 128 s on 16 vCPUs (AMD EPYC).", "first guesses at the step's saddles with the learned potential PET-MAD and D3(BJ) (82 atoms): 233 s on 16 vCPUs (AMD EPYC).", "relaxations with a learned potential, and not DFT (82 atoms): 24 s on one shared H100.", "checks of the proposed structures with the learned potential PET-MAD and D3(BJ) (82 atoms): 14 s on 8 vCPUs (AMD EPYC).", "rev-vdW-DF2 single point of a molecule in the DFT code, with a search for lower electronic states (2 atoms): 9 s on 8 vCPUs (AMD EPYC).", "RPBE single point of a molecule in the DFT code, with a search for lower electronic states (2 atoms): 6 s on 8 vCPUs (AMD EPYC).", "HSE06-D3(BJ) single point of a molecule in the DFT code, with a search for lower electronic states (2 atoms): 12 s on 8 vCPUs (AMD EPYC).", "ωB97M-V single point of a molecule in the DFT code, with a search for lower electronic states (2 atoms): 30 s on 8 vCPUs (AMD EPYC).", "rev-vdW-DF2 single point, with a search for lower electronic states (80 atoms): 38 s on 16 vCPUs (AMD EPYC).", "RPBE single point, with a search for lower electronic states (80 atoms): 64 s on 16 vCPUs (Intel Xeon).", "HSE06-D3(BJ) single point, with a search for lower electronic states (80 atoms): 15 s on one H200.", "ωB97M-V single point, with a search for lower electronic states (80 atoms): 33 s on one H200.", "rev-vdW-DF2 single points on 3 structures in the DFT code, with a search for lower electronic states (82 atoms): 167 s on 16 vCPUs (Intel Xeon).", "RPBE single points on 3 structures in the DFT code, with a search for lower electronic states (82 atoms): 116 s on 16 vCPUs (AMD EPYC).", "HSE06-D3(BJ) single points on 3 structures in the DFT code, with a search for lower electronic states (82 atoms): 42 s on one H200.", "ωB97M-V single points on 3 structures in the DFT code, with a search for lower electronic states (82 atoms): 97 s on one H200.", "r²SCAN+rVV10 force constants by finite differences in the DFT code, 4 runs (80 to 82 atoms): 452 to 577 s each on 16 vCPUs (AMD EPYC, Intel Xeon).", "r²SCAN+rVV10 force constants by finite differences in the DFT code (2 atoms): 25 s on 8 vCPUs (AMD EPYC).", "single points of a molecule or a capped cluster in HSE06-D3(BJ), ωB97M-V, r²SCAN+rVV10, in a triple-zeta basis, in the DFT code, 5 runs (2 to 25 atoms): 3 to 51 s each on 8 vCPUs (AMD EPYC).", "CCSD(T) of a molecule or a capped cluster in a triple-zeta basis, with MP2 in a quadruple-zeta one, in the DFT code, 4 runs (23 to 25 atoms): 132 to 194 s each on 32 vCPUs (AMD EPYC, Intel Xeon).", "CCSD(T) of a molecule or a capped cluster in a triple-zeta basis, with MP2 in a quadruple-zeta one, in the DFT code (2 atoms): 4 s on 8 vCPUs (AMD EPYC)."]}